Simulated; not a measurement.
{"fragment": "Cl", "formula": "Cl", "covered_by": "iPr-amd*, 2 in the cell, or 1.3 a nm²", "abbreviations": {"iPr-amd": "N,N'-diisopropylacetamidinate, C8H17N2"}, "face": "NiSi(111)", "about": "Part of a network of reactions for the thermal atomic layer deposition of NiSi on itself. The slab was cut from the crystal at rev-vdW-DF2's lattice (a = 5.156, b = 3.364, c = 5.600 Å), and is 8.2 Å thick, with its lowest 57% of atoms held and Ni and Si outermost. In rev-vdW-DF2 it had the lowest surface energy, by only 1 to 3%, of 39 endings of 9 low-index faces that aren't polar, each in its smallest cell, at chemical potentials midway between those of the film's equilibria with its two neighbouring solids. In rev-vdW-DF2's tests of this slab with Cl, CO and an adatom, a finer k-mesh than the energies' moved an energy of adsorption by up to 0.01 eV (0.8%), a wider cell (where the site was the same) by 0.009 eV (0.7%), and more held layers by 0.03 eV (2.3%), where the percentages are of those energies' mean size.", "method": "Plane-wave PAW DFT in our DFT code. rev-vdW-DF2 made the structures and vibrations, from starts that learned potentials proposed, and r²SCAN+rVV10, optB88-vdW and RPBE are single points on those structures. optB88-vdW is close kin to rev-vdW-DF2, so their agreement shows little. RPBE has no dispersion, so it binds large fragments too weakly, to the slab and to each other. A star marks what is adsorbed. Energies are electronic, with no zero-point energy unless they say so. PET-MAD ran with D3 dispersion. The slab is Ni56Si64, with its lowest 68 atoms held, in a cell of 1.54 nm² by 27.5 Å, with a dipole correction. Its k-mesh is 2×2 shifted for structures and 3×3 shifted for energies, which are extrapolated from a Gaussian smearing of 0.2 eV. Each energy had a search for lower electronic states. rev-vdW-DF2's also tested for a magnet, and the other methods have spin only where it found one. In a bond or a structure the slab's atoms are marked (s) and the layer's (l), and z is from the slab's highest atom under the layer alone. Atoms count as bonded within 1.22 times the sum of their covalent radii plus 0.1 Å, and hollows of different stacking aren't told apart. Wavenumbers are with the slab held still, so by the reduced mass the stretch of a bond to one of its atoms is too low, by up to about half where that atom is much the lighter. The layer is held still too, so the stretch of a heavy atom's bond to one of its light atoms can be several times too low. The layer's copies are spectators, and whatever the equation names is added to them. Every structure has that same count, which stay whole on the slab but are arranged anew, and its energy is taken against the layer alone, as its own search arranged it, which needn't be the lowest way. What is added can squeeze the spectators into the rest of a small cell, which can cost more than on a wide face at this coverage. Only a metal atom that is added, bare or in a complex, may bond to spectators, and not if one of its ligands is their like. Any other bond to one counts as another species, and so as another step. Whether such a layer would form, or last at a process's temperature, isn't tested here.", "the_layer_alone_in_rev-vdW-DF2": {"copies_by_their_bonds": {"N to 1 Ni; N to 1 Si": 2}}, "known_errors": ["Against 9 binding energies of H, O and small molecules on Ru, Rh and Ir, derived from measurements, the mean absolute error was 0.33 eV (29% of the mean size) in rev-vdW-DF2, 0.49 (43%) in r²SCAN+rVV10, 0.33 (29%) in optB88-vdW and 0.29 (25%) in RPBE. In rev-vdW-DF2, all of them were too strong. RPBE's error is mostly that of NH₃ and two alkanes, which it binds too weakly or not at all. In rev-vdW-DF2, 7 differences between them of over 0.2 eV (0.61 on average) were 25% off, and 100% had the right sign. So rev-vdW-DF2 missed our pass mark (0.2 eV and 25%, with differences under 50% off and 85% right in sign). Trends between faces are barely tested. No measured case had a halogen, a precursor or a large ligand, or was on Mo or a compound.", "That check is of clean faces. Among spectators only two values were checked, water's binding among O on Ru and CO's barrier to burning among O on Rh (with 0.44 of a layer, against the measured 0.5), and the mean absolute error was 0.18 eV (20% of the mean size) in rev-vdW-DF2, 0.33 (37%) in r²SCAN+rVV10, 0.18 (21%) in optB88-vdW and 0.27 (30%) in RPBE. These are too few for a pass.", "A lower arrangement may exist. A fragment that is no step's reactant has seldom had such a start.", "Of 161 random states and tops on covered faces, a search twice as long from another seed found one lower by over 0.1 eV for 29 (18%), by 1.12 eV at most, and only a higher one for 25. It found one for 1 of the 2 that had none.", "In 14 random cases with no spin in the narrower cells, VASP's r²SCAN+rVV10 gave the saddles' heights over their two ends within 0.008 eV of this program's on average (1.0% of their mean size), and 0.04 eV at worst."], "search": "The learned potential PET-MAD relaxed 64 starts, and then 32 changes to the lowest. Another learned potential relaxed the lowest again. DFT relaxed 4 of the proposed structures.", "reaction": "Cl(g) → Cl*", "its_energy_eV": {"covered": {"rev-vdW-DF2": -3.87, "r²SCAN+rVV10": -4.03, "optB88-vdW": -3.87, "RPBE": -3.38, "range": "0.65 eV, 17% of their mean size (0.16 eV without RPBE)", "signs": "agree"}, "clean": {"rev-vdW-DF2": -3.84, "r²SCAN+rVV10": -3.98, "optB88-vdW": -3.82, "RPBE": -3.45}}, "rise_from_the_clean_face_eV": {"rev-vdW-DF2": -0.03, "r²SCAN+rVV10": -0.05, "optB88-vdW": -0.05, "RPBE": 0.07, "range": "0.12 eV, of values near zero (0.02 eV without RPBE)", "signs": "differ, but only by RPBE's"}, "in_rev-vdW-DF2": {"bonded": "Cl to 1 Si", "bonded_on_the_clean_face": "Cl to 1 Si", "bonds_to_the_slab_Å": {"Cl1–Si(s)": [2.13]}, "bader_charge_e": -0.75, "work_function_eV": {"the_layer_alone": 3.34, "with_it": 3.46}, "to_the_nearest_spectators_Å": ["Cl1–C(l) 3.38", "Cl1–H(l) 4.06"], "structure_Å": "Cl1 0.00 0.00 2.02; Si(s) 0.26 -0.36 -0.06; C(l) -1.65 2.31 3.85; H(l) -3.45 -2.06 2.64"}, "notes": ["Some of the clean face's values are from a cell of another width."], "run_times": ["a search for a fragment's layers with the learned potential PET-MAD (228 atoms): 4,192 s on 16 vCPUs (AMD EPYC).", "anneals by molecular dynamics, and relaxations with a learned potential, and not DFT (174 atoms): 88 s on one shared H100.", "relaxations with a learned potential, and not DFT, 2 runs (174 to 175 atoms): 1 to 2 s each on one shared H100.", "rev-vdW-DF2 relaxation of a slab in our DFT code, 9 runs (174 to 175 atoms): 290 to 688 s each on 16 vCPUs (AMD EPYC, Intel Xeon).", "rev-vdW-DF2 single point on a slab in our DFT code, with a search for lower electronic states, 3 runs (174 to 175 atoms): 90 to 1,047 s each on 16 vCPUs (AMD EPYC).", "a search for a fragment's poses with the learned potential PET-MAD (121 atoms): 130 s on 16 vCPUs (AMD EPYC).", "a search for a fragment's poses among spectators with the learned potential PET-MAD (175 atoms): 770 s on 16 vCPUs (AMD EPYC).", "r²SCAN+rVV10 single point on a slab in our DFT code, with a search for lower electronic states, 2 runs (174 to 175 atoms): 336 to 541 s each on 16 vCPUs (AMD EPYC).", "optB88-vdW single point on a slab in our DFT code, with a search for lower electronic states, 2 runs (174 to 175 atoms): 154 to 224 s each on 16 vCPUs (AMD EPYC, Intel Xeon).", "RPBE single point on a slab in our DFT code, with a search for lower electronic states, 2 runs (174 to 175 atoms): 115 to 143 s each on 16 vCPUs (AMD EPYC, Intel Xeon).", "rev-vdW-DF2 force constants of an adsorbate by finite differences in our DFT code (175 atoms): 205 s on 16 vCPUs (AMD EPYC)."]}